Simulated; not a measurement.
{"formula": "Ga(IO3)3", "space_group": "P6_3", "property": "point defect", "of": {"defect": "Si on Ga's site"}, "method": {"name": "HSE06 supercell at one k-point, with the atoms held where r²SCAN left them after a search in PBEsol, and corrected for its size", "program": "VASP 6.6.1, with our DFT code for the band gap and the permittivities, and pydefect 0.10.1 for the correction"}, "notes": ["Charges from +1 to −1 were calculated, in a supercell of 78 atoms whose images lie 10.6 Å apart. There, at one mean-value k-point, away from Γ, VASP relaxed eleven defect structures with PBEsol, and then, with r²SCAN, the best at each charge that the defect held. A relaxation stops, often at its first step in the second functional, once it is predicted to gain under 4 meV more in the first or 8 meV in the second, and that gain is counted. One that runs out of steps may have up to 50 meV left. The size correction (after Kumagai and Oba) uses a static permittivity of 6.7 to 8.8 by axis.", "Only the nearest neighbours are listed, so longer bonds may be left out.", "The remaining notes are on the crystal's structure and ground state.", "The gap in r²SCAN is typically 20 to 30% too narrow, by our tests."], "caution": "Some of these results are doubtful; see the notes after them.", "structure": {"cell": {"a": 9.128, "c": 5.308}, "sites": [["Ga", "2b", "1/3", "2/3", 0], ["I", "6c", 0.0226, 0.3364, 0.642], ["O", "6c", 0.0482, 0.2207, 0.8928], ["O", "6c", 0.127, 0.5498, 0.7894], ["O", "6c", 0.1915, 0.7128, 0.2283]], "relaxed_in": "r²SCAN", "starting_structure": "a measured one from the Crystallography Open Database"}, "values": {"host_band_gap_eV": 4.91, "stable_charges": null, "transition_levels": [{"charges": "+1/-1", "above_valence_band_eV": null, "below_conduction_band_eV": null}]}, "ground_state": {"method": "r²SCAN", "program": "our DFT code", "energy_above_hull_meV_per_atom": 0, "magnetic_order": "none"}, "notes_on_the_results": {"notes": ["VASP then ran HSE06 on three of the defect's structures and on the perfect cell, with the atoms held. Those are the states that were stable in r²SCAN or might become so, and the hybrid hasn't tested any other charge. The valence-band top is the perfect cell's highest level, moved by r²SCAN's step from its k-point to the true top, and the gap of 4.9 eV is HSE06's by our DFT code. These values leave out spin–orbit coupling, which narrows the ground state's gap by 0.06 eV.", "The study in r²SCAN has these doubts. At a charge of −1, but for the move of the conduction-band bottom to HSE06's, electrons are bound hardly more deeply than in the perfect crystal, if at all, and may lie on the host. So that charge isn't counted. Whether a charge more negative than +1 is stable isn't known, since that turns on an energy that this method can't give. The hybrid ran only on its structures, so a level beside a charge of −1 isn't settled here either.", "As the Fermi level rises through the gap, the defect's charge seems to go from +1 to −1. (+1/−1) isn't settled, and came out 3.59 eV above the valence-band top and 1.31 eV below the conduction-band bottom. It takes more than one electron at once (negative U), and there the charge 0 lies 0.15 eV higher.", "Counting from the valence-band top, the study from r²SCAN's energies, in the same gap, has (+1/−1) at 3.57 eV. Not all of that study's levels are settled.", "At a charge of +1, it has 6 O at 1.79 to 1.81 Å, where Ga had 6 O at 1.97 Å. At a charge of −1, it has 6 O at 1.66 to 1.90 Å, where Ga had 6 O at 1.97 Å, and one I atom has moved 0.9 Å away from the defect's site.", "At a charge of −1, HSE06 leaves a force of 0.8 eV/Å, net of any in the perfect cell, on an atom, so that state might gain up to some tenths of an eV by relaxing.", "HSE06 often makes so wide a gap too narrow, by a few tenths of an eV or, in the widest, by over 2 eV, so levels may lie further from one edge or both than is given, and one just inside the true gap may be missed."], "on_the_method": {"known_error": "Twenty donors' levels were 0.13 eV from measured ones on average, but the eight deeper than 0.1 eV were 0.3 off and the worst 1.2."}}, "run_times": {"this_property": ["Our DFT code, r²SCAN single point (26 atoms, 45 k-points): 16 s on 4 vCPUs (AMD EPYC).", "Our DFT code, HSE06 single point with band energies (26 atoms, 16 k-points, bands at 2 k-points): 63 s on 16 vCPUs (AMD EPYC).", "Our DFT code, r²SCAN single point with band energies (26 atoms, 96 k-points, bands at 4 k-points): 23 s on 4 vCPUs (AMD EPYC).", "Our DFT code, r²SCAN DFPT Γ-point phonons, permittivity and Born charges with their ground state (26 atoms, 45 k-points, further k-points of its own for the field's response): 76 s on 16 vCPUs (AMD EPYC).", "pydefect, finite-size charge corrections, 12 runs: 2 to 3 s each on 4 vCPUs (AMD EPYC), summing to 30 s.", "Its runs, timed or not, include those on the perfect crystal, and the semilocal search for the defect's structures."]}}